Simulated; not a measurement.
{"formula": "Ta3SBr7", "space_group": "Cm", "property": "point defect", "of": {"defect": "F on Br's site", "site": ["Br", "4b", 0.1819, 0.2534, 0.2686]}, "method": {"name": "DD-RSH-CAM supercell at one k-point, with the atoms held where r²SCAN+rVV10 left them after a search in PBEsol, and corrected for its size", "program": "VASP 6.6.1, with our DFT code for the band gap and the permittivities, and pydefect 0.10.1 for the correction"}, "notes": ["An electron that might trap itself beside it wasn't sought. Only the nearest neighbours are listed, so longer bonds may be left out."], "caution": "Some of these results are doubtful; see the notes after them.", "values": {"host_band_gap_eV": 2.02, "stable_charges": [1, 0], "transition_levels": [{"charges": "+1/0", "above_valence_band_eV": 0.4, "below_conduction_band_eV": 1.63}]}, "structure": {"cell": {"a": 12.271, "b": 7.081, "c": 8.775, "beta": 133.88}, "sites": [["Ta", "2a", 0, 0, 0], ["Ta", "4b", 0.2015, 0.2007, 0.0014], ["S", "2a", -0.0016, 0, 0.7253], ["Br", "2a", 0.4367, 0, 0.2709], ["Br", "2a", 0.5209, 0, 0.7766], ["Br", "2a", 0.91, 0, 0.2203], ["Br", "4b", 0.1819, 0.2534, 0.2686], ["Br", "4b", 0.2736, 0.2463, 0.7758]], "relaxed_in": "r²SCAN+rVV10", "starting_structure": "a calculated one from the Materials Project"}, "ground_state": {"method": "r²SCAN+rVV10", "program": "our DFT code", "energy_above_hull_meV_per_atom": 0, "magnetic_order": "none"}, "notes_on_the_results": {"notes": ["Charges from +2 to −2 were calculated, in a supercell of 55 atoms whose images lie 11.3 Å apart. There, at one mean-value k-point, away from Γ, VASP relaxed 17 defect structures with PBEsol, and then, with r²SCAN+rVV10, the best at each charge that the defect held. A relaxation stops, often at its first step in the second functional, once it is predicted to gain under 4 meV more in the first or 8 meV in the second, and that gain is counted. One that runs out of steps may have up to 50 meV left. The size correction (after Kumagai and Oba) uses a static permittivity of 4.7 to 8.7 by axis. Of three sites it is on the one that is lowest at a charge of 0, by 0.00 and 0.19 eV in PBEsol. Its other charges were started only there, and on another site its levels may differ. Of the five sites that Br has, only three were calculated.", "VASP then ran DD-RSH-CAM on two of the defect's structures and on the perfect cell, with the atoms held. Those are the states that were stable in r²SCAN or might become so, and the hybrid hasn't tested any other charge. The valence-band top is the perfect cell's highest level, moved by r²SCAN's step from its k-point to the true top, and the gap of 2.0 eV is DD-RSH-CAM's by our DFT code. These values leave out spin–orbit coupling, which hardly changes the ground state's gap. DD-RSH-CAM's share of exact exchange falls from 100% at short range to 17% at long range, which is the inverse of the crystal's electronic permittivity, and is half way between at 0.4 Å. Where a band edge is made of d levels whose shell isn't full, DD-RSH-CAM's gap can be far too wide: by 1 to 3 eV in the monoxides from MnO to NiO (Liu et al., 2020, J. Phys.: Condens. Matter 32, 015502). In our tests it is 0.7 eV too wide in TiO₂, whose shell is empty, and in LiCoO₂, whose cobalt has no moment, it is 6.5 eV where HSE06 gives 4.2.", "As the Fermi level rises through the gap, the defect's charge goes from +1 to 0. (+1/0) lies 0.40 eV above the valence-band top and 1.63 eV below the conduction-band bottom. No negative state was found to be stable in the gap.", "Counting from the valence-band top, the study from r²SCAN+rVV10's energies, in HSE06's gap of 1.6 eV, has (+1/0) at 0.19 eV. That puts (+1/0) 1.40 eV below HSE06's conduction-band bottom.", "At a charge of 0, it has 2 Ta at 2.09 Å, where Br had 2 Ta at 2.54 Å, and lies 0.6 Å off the site. At a charge of +1, with one unpaired electron and 85% of the atoms' spin on two Ta, it has 2 Ta at 2.08 Å, where Br had 2 Ta at 2.54 Å, and lies 0.7 Å off the site.", "At a charge of +1, DD-RSH-CAM leaves a force of 0.8 eV/Å, net of any in the perfect cell, on an atom, so that state might gain up to some tenths of an eV by relaxing.", "The remaining notes are on the crystal's structure and ground state.", "At its size, the gap in r²SCAN+rVV10 is typically 20 to 40% too narrow, by our tests, and can be under half the real one."], "on_the_method": {"known_error": "This sort of defect wasn't checked systematically, but donors' levels deeper than 0.1 eV were 0.4 eV from measured ones on average, and anion vacancies' 0.2 eV."}}, "run_times": {"this_property": ["Our DFT code, r²SCAN DFPT permittivity and Born charges with their ground state (11 atoms, 100 k-points, further k-points of its own for the field's response): 23 s on 16 vCPUs (AMD EPYC).", "Our DFT code, RPA@r²SCAN dielectric matrix at one q-point with its ground state (11 atoms, 3 k-points, 1,146 empty bands, 150 eV screening cutoff): 48 s on 16 vCPUs (Intel Xeon).", "Our DFT code, DD-RSH-CAM single point (11 atoms, 4×4×4 k-mesh): 2.7 min on 16 vCPUs (Intel Xeon).", "Our DFT code, DD-RSH-CAM's screened stand-in single point with band energies (11 atoms, 4×4×4 k-mesh, bands at 3 k-points): 2.2 min on 16 vCPUs (Intel Xeon).", "Our DFT code, r²SCAN single point, 2 runs (11 atoms): 7 s (32 k-points) and 19 s (162 k-points) on 4 vCPUs (AMD EPYC).", "Our DFT code, r²SCAN single point with band energies (11 atoms, 32 k-points, bands at 77 k-points): 11 s on 16 vCPUs (AMD EPYC).", "Our DFT code, r²SCAN single point with band energies, 2 runs (11 atoms, 32 k-points): 10 s (bands at 15 k-points) and 14 s (bands at 31 k-points) on 4 vCPUs (AMD EPYC).", "Our DFT code, HSE06 single point with band energies (11 atoms, 4×4×4 k-mesh, bands at 3 k-points): 2.9 min on 16 vCPUs (Intel Xeon).", "Our DFT code, r²SCAN single point with band energies (11 atoms, 4×4×4 k-mesh, bands at 4 k-points): 16 s on 4 vCPUs (Intel Xeon).", "Our DFT code, r²SCAN DFPT Γ-point phonons, permittivity and Born charges with their ground state (11 atoms, 100 k-points, further k-points of its own for the field's response): 1.9 min on 16 vCPUs (Intel Xeon).", "pydefect, finite-size charge corrections, 14 runs: 2 to 4 s each on 4 vCPUs (AMD EPYC), summing to 42 s.", "Its runs, timed or not, include those on the perfect crystal, and the semilocal search for the defect's structures."]}}